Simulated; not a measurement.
{"material": "Sn(100) on B-ended HfB₂(0001) (aluminium diboride structure)", "family": "metal films on borides", "design": {"metal": "Sn(100)", "substrate": "HfB2(0001):B"}, "interface": "Sn(100) on B-ended HfB₂(0001) (aluminium diboride structure)", "metal_structure": "β-tin", "model": "A clean film on a clean face, at 0 K. It is strained to a common cell with at least six of its atoms to a layer, and never to a smaller one or a multiple of that, even where the two lattices match, so it usually meets the face at many different sites. The work of adhesion is the work to part them, or twice the metal's surface energy if that is less. The contact angle follows from it by the Young–Dupré equation.", "method": "r²SCAN+rVV10 with PAW at 450 eV, in the DFT code. The learned potential PET-MAD searched for the face's reconstruction and the film's placing, and DFT relaxed the lowest that it found, with the ceramic's lower half held and the film's outer layers rigid. There is no dipole correction. Each material's crystal and surface energy, and an insulator's band edges, were calculated once beforehand, and aren't among this design's timed runs.", "check_against_measurements": {"summary": "The work of adhesion was compared with published wetting, mostly read at second hand (Samsonov 1973, Passerone 2006 and 2007, and others). Nearly all is of liquid drops, whose works were divided by 0.78, the median ratio of the liquids' measured tensions to the calculated surface energies. On 18 pairs, changes were 1.21 J/m² off, against 1.36 for predicting none. All 18 were calculated to wet fully, though 13 were measured at over 90°, perhaps on oxidised faces. Each value is then twice the metal's surface energy, whatever the substrate. With one disputed pair, Cu on TiB₂, the method is no better than predicting no change. The height is unchecked. Those pairs are all on TiB₂, ZrB₂ and HfB₂, so the other borides are unchecked, as are films of Sb, Bi and compounds.", "properties": {"work of adhesion": {"bar": "missed, with an error in a change of 1.21 J/m² where at most 0.45 was allowed, and 55% of signs right where 80% were needed", "least_change_taken_as_resolved": "1.3 J/m²"}}}, "known_limit": "The work to part is the strained film's, while the metal's surface energy is the unstrained one. The contact angle, the cap on the work of adhesion and any interface energy therefore mix the two, and may be biased where the strain changes the film's area by over 5%, as it does in this cell. The size of that bias wasn't calculated.", "caution": "Some of these results are doubtful; see the notes after them.", "work_of_adhesion_J_per_m2": 1.19, "work_to_part_J_per_m2": 2.23, "work_to_part_before_sides_relax_J_per_m2": 2.52, "work_to_part_by_PET_MAD_J_per_m2": 1.42, "given_back_as_sides_relax_J_per_m2": {"film": 0.24, "ceramic": 0.05}, "contact_angle_degrees": 0, "metal_surface_energy_J_per_m2": 0.59, "ceramic_surface_energy_mean_of_both_faces_J_per_m2": 4.41, "first_layer_above_highest_ceramic_atom_angstrom": 2.31, "first_layer_to_nearest_ceramic_atom": {"Sn–Hf": {"least_angstrom": 4.25, "mean_angstrom": 4.28, "film_atoms": 10, "film_atoms_near_the_least": 10, "near_means_within_angstrom": 0.35}, "Sn–B": {"least_angstrom": 2.38, "mean_angstrom": 2.4, "film_atoms": 10, "film_atoms_near_the_least": 10, "near_means_within_angstrom": 0.35}}, "in_the_top_angstrom_of_a_cell_of_the_bare_face": "2 B", "area_angstrom2": 102.0, "film_principal_strains": [0.0678, 0.0318], "angle_as_laid_between_film_shortest_in_plane_bond_and_face_shortest_repeat_degrees": 14.6, "k_mesh": [4, 2, 1], "structure_relaxed_by_PET_MAD": {"cell_angstrom": [[-6.265, 0.0, 0.0], [0.0, -16.276, 0.0], [0.0, 0.0, 30.583]], "elements": ["Hf", "Hf", "Hf", "Hf", "Hf", "Hf", "Hf", "Hf", "Hf", "Hf", "Hf", "Hf", "B", "B", "B", "B", "B", "B", "B", "B", "B", "B", "B", "B", "B", "B", "B", "B", "B", "B", "B", "B", "B", "B", "B", "B", "Hf", "Hf", "Hf", "Hf", "Hf", "Hf", "Hf", "Hf", "Hf", "Hf", "Hf", "Hf", "B", "B", "B", "B", "B", "B", "B", "B", "B", "B", "B", "B", "B", "B", "B", "B", "B", "B", "B", "B", "B", "B", "B", "B", "Hf", "Hf", "Hf", "Hf", "Hf", "Hf", "Hf", "Hf", "Hf", "Hf", "Hf", "Hf", "B", "B", "B", "B", "B", "B", "B", "B", "B", "B", "B", "B", "B", "B", "B", "B", "B", "B", "B", "B", "B", "B", "B", "B", "Sn", "Sn", "Sn", "Sn", "Sn", "Sn", "Sn", "Sn", "Sn", "Sn", "Sn", "Sn", "Sn", "Sn", "Sn", "Sn", "Sn", "Sn", "Sn", "Sn", "Sn", "Sn", "Sn", "Sn", "Sn", "Sn", "Sn", "Sn", "Sn", "Sn", "Sn", "Sn", "Sn", "Sn", "Sn", "Sn", "Sn", "Sn", "Sn", "Sn"], "positions_angstrom": [[-4.698, -13.563, 5.5], [-1.566, -13.563, 5.5], [-3.132, -10.851, 5.5], [-4.698, -8.138, 5.5], [-6.264, -10.851, 5.5], [-1.566, -8.138, 5.5], [-3.132, -5.425, 5.5], [-4.698, -2.713, 5.5], [-6.264, -5.425, 5.5], [-1.566, -2.713, 5.5], [-3.132, 0.0, 5.5], [-6.264, 0.0, 5.5], [-4.698, -11.755, 7.176], [-1.566, -11.755, 7.176], [-3.132, -9.042, 7.176], [-4.698, -6.33, 7.176], [-6.264, -9.042, 7.176], [-1.566, -6.33, 7.176], [-3.132, -3.617, 7.176], [-4.698, -0.904, 7.176], [-6.264, -3.617, 7.176], [-1.566, -0.904, 7.176], [-3.132, -14.468, 7.176], [-6.264, -14.468, 7.176], [-3.133, -12.659, 7.176], [-0.0, -12.659, 7.176], [-1.567, -9.946, 7.176], [-3.133, -7.233, 7.176], [-4.699, -9.946, 7.176], [-0.0, -7.233, 7.176], [-1.567, -4.521, 7.176], [-3.133, -1.808, 7.176], [-4.699, -4.521, 7.176], [-0.0, -1.808, 7.176], [-1.567, -15.371, 7.176], [-4.699, -15.371, 7.176], [-4.698, -13.563, 8.914], [-1.566, -13.563, 8.914], [-3.132, -10.851, 8.914], [-4.698, -8.138, 8.914], [0.0, -10.851, 8.914], [-1.566, -8.138, 8.914], [-3.132, -5.425, 8.914], [-4.698, -2.713, 8.914], [0.0, -5.425, 8.914], [-1.566, -2.713, 8.914], [-3.132, -0.0, 8.914], [0.0, 0.0, 8.914], [-4.696, -11.755, 10.658], [-1.564, -11.755, 10.659], [-3.13, -9.046, 10.657], [-4.697, -6.332, 10.654], [0.002, -9.046, 10.658], [-1.565, -6.332, 10.654], [-3.128, -3.616, 10.657], [-4.696, -0.906, 10.658], [0.004, -3.616, 10.657], [-1.564, -0.906, 10.658], [-3.131, -14.467, 10.657], [0.002, -14.467, 10.657], [-3.13, -12.657, 10.656], [0.002, -12.657, 10.655], [-1.564, -9.948, 10.658], [-3.131, -7.235, 10.657], [-4.696, -9.948, 10.658], [0.002, -7.235, 10.657], [-1.563, -4.521, 10.659], [-3.128, -1.81, 10.657], [-4.696, -4.521, 10.659], [0.004, -1.81, 10.657], [-1.564, -15.371, 10.654], [-4.697, -15.371, 10.654], [-4.696, -13.558, 12.406], [-1.563, -13.56, 12.406], [-3.127, -10.852, 12.418], [-4.696, -8.14, 12.407], [0.005, -10.848, 12.419], [-1.564, -8.141, 12.407], [-3.132, -5.422, 12.402], [-4.685, -2.712, 12.418], [-0.0, -5.423, 12.402], [-1.553, -2.711, 12.418], [-3.133, -0.0, 12.401], [-0.0, -0.0, 12.402], [-4.694, -11.766, 14.093], [-1.559, -11.765, 14.098], [-3.128, -9.04, 14.107], [-4.7, -6.33, 14.087], [-6.26, -9.039, 14.113], [-1.569, -6.33, 14.086], [-3.115, -3.614, 14.093], [-4.693, -0.893, 14.09], [-6.248, -3.616, 14.089], [-1.561, -0.89, 14.091], [-3.131, -14.473, 14.068], [-6.263, -14.473, 14.07], [-3.126, -12.663, 14.116], [0.006, -12.662, 14.11], [-1.562, -9.936, 14.094], [-3.131, -7.227, 14.07], [-4.69, -9.938, 14.101], [0.001, -7.227, 14.068], [-1.559, -4.53, 14.088], [-3.116, -1.808, 14.088], [-4.692, -4.533, 14.09], [0.017, -1.81, 14.091], [-1.566, -15.37, 14.085], [-4.7, -15.37, 14.085], [-7.821, -10.793, 16.373], [-9.29, -14.07, 16.386], [-8.538, -17.359, 16.399], [-8.529, -20.58, 16.4], [-9.295, -23.805, 16.398], [-4.688, -10.903, 16.373], [-6.156, -14.171, 16.396], [-5.41, -17.398, 16.397], [-5.393, -20.614, 16.401], [-6.164, -23.915, 16.386], [-5.389, -9.232, 19.381], [-5.387, -12.485, 19.376], [-5.375, -15.731, 19.379], [-5.369, -18.998, 19.383], [-5.38, -22.256, 19.369], [-8.519, -9.236, 19.374], [-8.52, -12.489, 19.375], [-8.504, -15.739, 19.372], [-8.5, -18.997, 19.377], [-8.512, -22.266, 19.372], [-8.508, -10.448, 22.149], [-8.508, -13.703, 22.149], [-8.508, -16.958, 22.149], [-8.508, -20.213, 22.149], [-8.508, -23.468, 22.149], [-5.376, -11.262, 22.149], [-5.376, -14.517, 22.149], [-5.376, -17.772, 22.149], [-5.376, -21.027, 22.149], [-5.376, -24.282, 22.149], [-5.376, -8.82, 25.083], [-5.376, -12.075, 25.083], [-5.376, -15.33, 25.083], [-5.376, -18.586, 25.083], [-5.376, -21.841, 25.083], [-8.508, -9.634, 25.083], [-8.508, -12.889, 25.083], [-8.508, -16.144, 25.083], [-8.508, -19.4, 25.083], [-8.508, -22.655, 25.083]]}, "structure_relaxed_by_DFT": {"cell_angstrom": [[-6.265, 0.0, 0.0], [0.0, -16.276, 0.0], [0.0, 0.0, 30.583]], "elements": ["Hf", "Hf", "Hf", "Hf", "Hf", "Hf", "Hf", "Hf", "Hf", "Hf", "Hf", "Hf", "B", "B", "B", "B", "B", "B", "B", "B", "B", "B", "B", "B", "B", "B", "B", "B", "B", "B", "B", "B", "B", "B", "B", "B", "Hf", "Hf", "Hf", "Hf", "Hf", "Hf", "Hf", "Hf", "Hf", "Hf", "Hf", "Hf", "B", "B", "B", "B", "B", "B", "B", "B", "B", "B", "B", "B", "B", "B", "B", "B", "B", "B", "B", "B", "B", "B", "B", "B", "Hf", "Hf", "Hf", "Hf", "Hf", "Hf", "Hf", "Hf", "Hf", "Hf", "Hf", "Hf", "B", "B", "B", "B", "B", "B", "B", "B", "B", "B", "B", "B", "B", "B", "B", "B", "B", "B", "B", "B", "B", "B", "B", "B", "Sn", "Sn", "Sn", "Sn", "Sn", "Sn", "Sn", "Sn", "Sn", "Sn", "Sn", "Sn", "Sn", "Sn", "Sn", "Sn", "Sn", "Sn", "Sn", "Sn", "Sn", "Sn", "Sn", "Sn", "Sn", "Sn", "Sn", "Sn", "Sn", "Sn", "Sn", "Sn", "Sn", "Sn", "Sn", "Sn", "Sn", "Sn", "Sn", "Sn"], "positions_angstrom": [[-4.698, -13.563, 5.5], [-1.566, -13.563, 5.5], [-3.132, -10.851, 5.5], [-4.698, -8.138, 5.5], [-6.264, -10.851, 5.5], [-1.566, -8.138, 5.5], [-3.132, -5.425, 5.5], [-4.698, -2.713, 5.5], [-6.264, -5.425, 5.5], [-1.566, -2.713, 5.5], [-3.132, 0.0, 5.5], [-6.264, 0.0, 5.5], [-4.698, -11.755, 7.176], [-1.566, -11.755, 7.176], [-3.132, -9.042, 7.176], [-4.698, -6.33, 7.176], [-6.264, -9.042, 7.176], [-1.566, -6.33, 7.176], [-3.132, -3.617, 7.176], [-4.698, -0.904, 7.176], [-6.264, -3.617, 7.176], [-1.566, -0.904, 7.176], [-3.132, -14.468, 7.176], [-6.264, -14.468, 7.176], [-3.133, -12.659, 7.176], [-0.0, -12.659, 7.176], [-1.567, -9.946, 7.176], [-3.133, -7.233, 7.176], [-4.699, -9.946, 7.176], [-0.0, -7.233, 7.176], [-1.567, -4.521, 7.176], [-3.133, -1.808, 7.176], [-4.699, -4.521, 7.176], [-0.0, -1.808, 7.176], [-1.567, -15.371, 7.176], [-4.699, -15.371, 7.176], [-4.698, -13.563, 8.914], [-1.566, -13.563, 8.914], [-3.132, -10.851, 8.914], [-4.698, -8.138, 8.914], [0.0, -10.851, 8.914], [-1.566, -8.138, 8.914], [-3.132, -5.425, 8.914], [-4.698, -2.713, 8.914], [0.0, -5.425, 8.914], [-1.566, -2.713, 8.914], [-3.132, 0.0, 8.914], [0.0, 0.0, 8.914], [-4.698, -11.754, 10.652], [-1.566, -11.754, 10.653], [-3.132, -9.043, 10.651], [-4.699, -6.33, 10.651], [0.001, -9.043, 10.651], [-1.566, -6.331, 10.649], [-3.132, -3.617, 10.651], [-4.699, -0.904, 10.652], [0.0, -3.617, 10.652], [-1.566, -0.904, 10.652], [-3.132, -14.466, 10.653], [-0.0, -14.466, 10.653], [-3.132, -12.659, 10.651], [0.0, -12.658, 10.651], [-1.566, -9.948, 10.652], [-3.133, -7.236, 10.653], [-4.699, -9.948, 10.653], [0.001, -7.235, 10.653], [-1.566, -4.522, 10.652], [-3.132, -1.809, 10.652], [-4.699, -4.522, 10.652], [-0.0, -1.808, 10.65], [-1.567, -15.371, 10.651], [-4.698, -15.371, 10.649], [-4.699, -13.566, 12.396], [-1.565, -13.567, 12.4], [-3.131, -10.852, 12.399], [-4.697, -8.136, 12.4], [0.002, -10.85, 12.402], [-1.567, -8.137, 12.397], [-3.133, -5.421, 12.397], [-4.696, -2.713, 12.399], [-0.003, -5.422, 12.399], [-1.564, -2.713, 12.399], [-3.136, -0.004, 12.398], [0.0, -0.004, 12.396], [-4.698, -11.769, 14.056], [-1.564, -11.76, 14.094], [-3.132, -9.046, 14.078], [-4.702, -6.326, 14.069], [-6.261, -9.042, 14.082], [-1.572, -6.332, 14.072], [-3.125, -3.614, 14.076], [-4.704, -0.9, 14.083], [-6.257, -3.614, 14.087], [-1.568, -0.899, 14.06], [-3.134, -14.47, 14.069], [-6.262, -14.471, 14.078], [-3.129, -12.66, 14.082], [0.001, -12.656, 14.078], [-1.568, -9.934, 14.056], [-3.13, -7.231, 14.076], [-4.695, -9.943, 14.096], [-0.002, -7.232, 14.071], [-1.571, -4.525, 14.081], [-3.125, -1.812, 14.089], [-4.701, -4.527, 14.062], [0.007, -1.812, 14.073], [-1.569, -15.377, 14.068], [-4.704, -15.37, 14.071], [-7.903, -10.548, 16.372], [-9.21, -14.103, 16.416], [-8.364, -17.26, 16.406], [-8.408, -20.514, 16.42], [-9.202, -23.709, 16.439], [-4.768, -11.176, 16.372], [-6.064, -14.247, 16.437], [-5.303, -17.497, 16.42], [-5.208, -20.719, 16.41], [-6.082, -23.924, 16.411], [-5.402, -9.327, 19.264], [-5.378, -12.563, 19.274], [-5.445, -15.777, 19.245], [-5.285, -19.063, 19.265], [-5.425, -22.364, 19.292], [-8.512, -9.152, 19.269], [-8.536, -12.391, 19.259], [-8.563, -15.627, 19.302], [-8.418, -18.932, 19.25], [-8.569, -22.214, 19.256], [-8.529, -10.448, 22.035], [-8.529, -13.704, 22.035], [-8.529, -16.959, 22.035], [-8.529, -20.214, 22.035], [-8.529, -23.469, 22.035], [-5.397, -11.262, 22.035], [-5.397, -14.517, 22.035], [-5.397, -17.773, 22.035], [-5.397, -21.028, 22.035], [-5.397, -24.283, 22.035], [-5.397, -8.821, 24.969], [-5.397, -12.076, 24.969], [-5.397, -15.331, 24.969], [-5.397, -18.586, 24.969], [-5.397, -21.842, 24.969], [-8.529, -9.635, 24.969], [-8.529, -12.89, 24.969], [-8.529, -16.145, 24.969], [-8.529, -19.4, 24.969], [-8.529, -22.656, 24.969]]}, "work_of_adhesion_is_capped": "The calculated work to part is larger than the metal's own work of cohesion, so the work of adhesion is the latter. The work to part is the interface's, and a margin of under about 0.1 J/m² doesn't settle which would break first.", "notes_on_the_results": {"warnings": ["The first layer's atoms have moved sideways against one another by 0.6 Å in rms, so that layer has turned or rearranged under the rest of the film, and the results are for that structure. In PET-MAD this placing takes 1.42 J/m² to part, against a median of 1.41 for all 16."]}, "run_times": ["search of a film's placings with PET-MAD (148 atoms): 64 s on 16 vCPUs (Intel Xeon).", "r²SCAN+rVV10 relaxation of a slab, 5 runs (40 to 148 atoms): 56 to 829 s each on 16 vCPUs (AMD EPYC, Intel Xeon)."]}